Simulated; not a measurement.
{"property": "adsorption energy", "adsorbate": "IMe", "adsorbate_name": "1,3-dimethylimidazol-2-ylidene", "adsorbate_formula": "C5H8N2", "surface": "TiN(111), with a full layer of NH in the places of the next N", "series": ["Adsorption of IMe on TiN(111), changing how the surface is ended"], "definition": "The energy of the slab with one adsorbate, less those of the relaxed clean slab and the free adsorbate, so that a negative one means binding. It has no zero-point, thermal or spin–orbit term.", "method": "Plane-wave PAW DFT, with a dipole correction and Gaussian smearing of 0.2 eV, extrapolated to none. r²SCAN+rVV10 relaxed the slabs at a cutoff of 570 eV with a shifted 2×2 mesh, and their energies are single points with a shifted 3×3 mesh. rev-vdW-DF2 and vdW-DF2 each relaxed the lowest structure and its references again, with no search of its own (so a looser form may be lower in it) and with the slab scaled to its own lattice, at 510 eV (570 for vdW-DF2). The free adsorbate is in a box, at Γ with 0.01 eV of smearing, relaxed from a conformer that the learned potential OrbMol chose. The DFT code's cutoffs are the middle of a smooth edge, and its single points have its search for lower electronic states. The slab's runs have no spin.", "slab": "The slab was cut from the bulk crystal, with 7 atomic layers, of which 4 are Ti. The lowest 3 are held at the bulk's places. A held layer of O covers its back. Its cell has 48 Ti, 48 N, 12 H and 12 O, and one adsorbate on one side, which is 1.08 per nm².", "search": "The learned potential PET-MAD with D3 and another learned potential proposed poses from 240 starts and 48 further moves. DFT took a few steps in 10 trials, and went on to relax 4. The search was for the whole molecule, and didn't look for its reactions, whose products may lie much lower. Starts were put in contact, so a barrier may lie between the gas and a structure here.", "known_errors": "This sort of face wasn't checked against measurements. On others r²SCAN+rVV10 mostly bound small adsorbates too strongly, with mean errors of 23% for atoms, radicals and CO on bare metals, 31% for other molecules there and 41% on bare conducting compounds. Against the RPA on its own structures, on Cu, Ru, Mo and TiN, r²SCAN+rVV10 bound molecules more strongly by 0.42 eV on average (44%, in 38 cases), and atoms and radicals by 0.45 eV (12%, in 17). rev-vdW-DF2 did so by 21% and 13%. In 70 random cases, two searches that were at least as thorough as this one differed by over 0.05 eV in five (by up to 1.2 eV, or about 50%), and in a sixth only one of them found a minimum with the molecule whole. So a lower structure is missed in a few per cent or more. In 25 cases, 1.3 to 2 times the area moved the energy by 0.02 eV on average (1%), and 0.19 at most. On ten metallic faces two more held layers moved CO's and O's energies by 0.06 eV on average (2%), and by 0.13 at most.", "notes": ["The full, ordered layer is an idealised ending."], "adsorption_energy_eV": {"r²SCAN+rVV10": -0.64, "rev-vdW-DF2": -0.56, "vdW-DF2": -0.56}, "agreement": "The 3 functionals agree on the sign. They span 0.08 eV, or 12% of r²SCAN+rVV10's value.", "log10_of_the_desorption_rate_per_s": {"about": "Only an estimate, which takes the binding energy for the barrier. Its prefactor of 1e16 per second is assumed, and could be off by two or three powers of ten. Each 0.1 eV of error in the energy is about another, and r²SCAN+rVV10 mostly binds too strongly, so the true rate is probably higher, and may lie outside the range. A reaction may come first.", "150 °C": {"r²SCAN+rVV10": 8, "range_over_the_functionals": [8, 9]}, "300 °C": {"r²SCAN+rVV10": 10, "range_over_the_functionals": [10, 11]}}, "in_r²SCAN+rVV10": {"geometry": {"about": "A bond here is a distance within 0.4 Å of the sum of two covalent radii, or 0.3 Å with H.", "binding": "No atom of it is within bonding distance of the surface, and it has no ordinary hydrogen bond.", "pair_that_comes_nearest_to_a_bond_ang": {"adsorbate C to surface H": 2.52}, "height_of_its_lowest_C_over_the_outermost_N_ang": 3.13, "largest_move_in_the_slab_but_for_H_ang": {"Ti": 0.05}, "shortest_distance_to_its_periodic_images_ang": 5.09}, "parts_of_the_energy_eV": {"straining_the_slab": 0.07, "straining_the_adsorbate": 0.01, "between_its_periodic_images_without_the_slab": -0.01, "joining_the_two_in_those_shapes": -0.71}, "rVV10's_term_within_the_whole_eV": -0.43, "bader_charges_e": {"net_on_the_adsorbate's_atoms": 0.01}, "dipole_of_the_free_adsorbate_debye": 2.51, "work_function_clean_and_covered_eV": [2.49, 2.39], "other_relaxed_structures": [{"binding": "No atom of it is within bonding distance of the surface. It accepts 1 hydrogen bond.", "energy_from_the_same_zero_eV": -0.63}], "structure": {"about": "In Å, from the slab's nearest atom, with z along the outward normal.", "cell_ang": [[10.347, 0.0, 0.0], [-5.174, 8.961, 0.0], [0.0, 0.0, 31.0]], "adsorbate": ["C -1.46 -1.45 2.16", "N -2.44 -0.38 2.25", "C -2.11 0.95 2.42", "C -3.29 1.62 2.43", "N -4.27 0.67 2.25", "C -5.69 0.98 2.16", "C -3.78 -0.59 2.12", "H -0.95 -1.43 1.19", "H -0.73 -1.36 2.96", "H -1.99 -2.39 2.25", "H -1.10 1.29 2.54", "H -3.49 2.67 2.54", "H -5.97 1.66 2.96", "H -5.92 1.43 1.19", "H -6.24 0.05 2.25"], "nearest_atoms_of_the_slab": ["H 0.00 0.00 0.00", "H -5.16 2.98 0.00", "H -2.86 -1.58 -0.03", "H -5.09 -0.29 -0.03", "H -7.86 1.40 0.00", "H -0.02 -3.13 0.00", "H -2.62 1.42 0.00", "N -0.03 -0.08 -1.01", "N -5.21 2.91 -1.01", "N -2.64 -1.58 -1.02", "N -5.21 -0.10 -1.02", "N -7.80 1.41 -1.01", "N -0.03 -3.08 -1.01", "H -7.77 -1.60 0.01", "H -2.66 -4.55 0.01", "H -0.06 2.92 0.00", "H -2.60 4.38 0.00", "H -5.17 -3.00 0.00", "N -2.63 1.40 -1.01", "Ti -1.76 -0.09 -2.07", "Ti -4.35 1.40 -2.07", "Ti 0.83 -1.57 -2.07", "Ti -6.93 2.91 -2.07", "Ti -1.76 -3.06 -2.07", "Ti -6.93 -0.08 -2.07"]}}, "as_the_other_functionals_relaxed_it": {"rev-vdW-DF2": {"lattice_longer_by_percent": 0.1, "distance_from_its_C_to_H_ang": 2.54}, "vdW-DF2": {"lattice_longer_by_percent": 2.5, "distance_from_its_C_to_H_ang": 2.65}}, "orbital_levels_from_the_vacuum_eV": {"about": "An empty level within 1.2 eV of the vacuum is left out.", "r²SCAN+rVV10": {"free_adsorbate": {"highest_filled": -5.04}}}, "runs_below": "They are those on the slab with its adsorbate, and any that ran out of memory. The references' had like inputs, and are left out with their warnings. The first steps were stopped after six on purpose, which the DFT code can call a failure.", "run_times": ["relaxations with a learned potential, and not DFT (135 atoms): 43 s on one shared H100.", "search for poses with the learned potential PET-MAD-S 1.6.0 and D3 (135 atoms): 1,440 s on 16 vCPUs (AMD EPYC).", "r²SCAN+rVV10 first steps from several poses in the DFT code, 3 runs (135 atoms): 386 to 1,343 s each on 8 vCPUs (AMD EPYC, Intel Xeon).", "r²SCAN+rVV10 relaxation, 3 runs (135 atoms): 140 to 660 s each on 8 vCPUs (AMD EPYC, Intel Xeon).", "run in the DFT code that needed more memory, 2 runs: 398 to 741 s each on 8 vCPUs (AMD EPYC, Intel Xeon).", "r²SCAN+rVV10 single point (135 atoms): 444 s on 16 vCPUs (Intel Xeon).", "r²SCAN+rVV10 single point, 3 runs (135 atoms): 561 to 677 s each on 8 vCPUs (AMD EPYC, Intel Xeon).", "rev-vdW-DF2 relaxation (135 atoms): 224 s on 8 vCPUs (AMD EPYC).", "rev-vdW-DF2 single point (135 atoms): 510 s on 8 vCPUs (Intel Xeon).", "vdW-DF2 relaxation (135 atoms): 676 s on 8 vCPUs (AMD EPYC).", "vdW-DF2 single point (135 atoms): 100 s on 16 vCPUs (Intel Xeon)."]}